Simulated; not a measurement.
{"reaction": "[Mg(Me-amd)2]2 → 2 Mg(Me-amd)2", "what": "Splitting the dimer of bis(N,N'-dimethylacetamidinato)magnesium, in the gas", "ligands": {"Me-amd": "N,N'-dimethylacetamidinato"}, "about": "Each species is calculated as one uncharged molecule in vacuum, in its lowest form found, whatever its form in a real solid, liquid or vapour. Molecules are chosen to fill series, and some have never been made.", "series": ["Splitting the dimer of M(Me-amd)2, in the gas", "Splitting the dimer of MgZ2, in the gas"], "method": {"program": "The DFT code, in Gaussian basis sets, with all electrons and scalar relativity (X2C).", "structures": "Shapes, conformers and spins were searched with the learned potential OrbMol-v2. The lowest few of each spin were then relaxed in PBE0-D3(BJ), which also gave the harmonic vibrations. That used x2c-TZVPPall on C and H, and the energies' basis on other atoms.", "energies": "Single points on those structures, each with a search for lower electronic states, in x2c-TZVPPall (quadruple zeta from K on) with added diffuse functions, and with no counterpoise correction. Open shells are unrestricted, and so is a singlet where that lowers it. Each species has the spin that is lowest in ωB97M-V, which is the main method. ωB97M(2) is a double hybrid.", "thermal_terms": "An ideal gas at 1 bar, of rigid rotors with PBE0-D3(BJ)'s unscaled harmonic vibrations. The entropy of modes under about 100 cm⁻¹ is damped by Grimme's formula. Only one conformer counts, so entropies and free energies of floppy molecules are rough. All the methods share these terms, and the spin–orbit shift.", "charges_and_bond_orders": "Intrinsic charges and spin populations come from the DFT code's own form of intrinsic atomic orbitals, and bond orders are Wiberg–Mayer indices in similar orbitals.", "spin_orbit_coupling": "Only degenerate radicals' first-order lowering is counted, from their PBE0 orbitals, or for a free atom from the DFT code's built-in PBE atom."}, "check_against_measurements": "This reaction counts as unchecked, as the check had too few cases like it. On 20 measured enthalpies of splitting dimers (halides of Li, Na, K, Al, Ga, In, Sn and Fe, and Al2Me6), ωB97M-V is off by a mean of 5 kJ/mol (3.1%), and passes the marks that were set beforehand.", "check_of_the_search": "Of 139 random reactions that were searched again, with 2.5 times the effort and other random starts, 0 of 263 species and 2 of 32 saddles came out over 4 kJ/mol lower. The largest fall in a barrier was 41 kJ/mol (13%). The reaction enthalpies moved by a mean of 0.1 kJ/mol (0.04%). That leaves out 1 whose repeat hadn't ended.", "products_less_reactants": {"enthalpy_at_298_K_kJ_per_mol": {"ωB97M-V": 134.2, "PBE0-D3(BJ)": 131.3, "r²SCAN-D4": 128.5, "ωB97M(2)": 130.8}, "agreement": "The 4 values agree on its sign. They span 6 kJ/mol, or 4% of ωB97M-V's.", "its_parts_kJ_per_mol": {"ωB97M-V electronic energy": 138.5, "spin–orbit shift": 0.0, "PBE0-D3(BJ) zero-point energy": -3.4, "heating to 298 K": -0.9}, "PBE0-D3(BJ)_entropy_at_298_K_J_per_mol_K": 189, "ωB97M-V_Gibbs_energy_at_1_bar_kJ_per_mol": {"298 K": 78, "500 K": 37, "700 K": -3}, "D3(BJ)_dispersion's_part_of_PBE0's_value_kJ_per_mol": 58.6}, "ceilings_on_the_rate": {"method": "A rough ceiling, as no path was searched: the equilibrium constant, times the rate at which the two products would rejoin if every collision of hard spheres 5 Å across did so, and at most kT/h. A barrier to rejoining, a change of spin or the need to line up makes the real rate lower, perhaps by powers of ten. It's the forward rate alone, in the high-pressure limit, so a small molecule at a reactor's pressure can be far slower, and a surface far faster. The rates aren't checked against measurements, and an error of 10 kJ/mol changes one 8-fold at 300 °C. The methods share their entropies, whose error can be tenfold too, and isn't in the spread.", "200 °C": {"log10_of_the_rate_per_s": {"ωB97M-V": 4.6, "PBE0-D3(BJ)": 4.9, "r²SCAN-D4": 5.2, "ωB97M(2)": 5.0}, "spread_across_methods_in_powers_of_ten": 0.6, "in_ωB97M-V": {"set_by": "the products' parting", "ΔH_kJ_per_mol": 131, "log10_of_the_prefactor_of_exp(−ΔH/RT)_per_s": 19.1}}, "300 °C": {"log10_of_the_rate_per_s": {"ωB97M-V": 7.2, "PBE0-D3(BJ)": 7.5, "r²SCAN-D4": 7.7, "ωB97M(2)": 7.5}, "spread_across_methods_in_powers_of_ten": 0.5, "in_ωB97M-V": {"set_by": "the products' parting", "ΔH_kJ_per_mol": 130, "log10_of_the_prefactor_of_exp(−ΔH/RT)_per_s": 19.0}}, "400 °C": {"log10_of_the_rate_per_s": {"ωB97M-V": 9.0, "PBE0-D3(BJ)": 9.2, "r²SCAN-D4": 9.4, "ωB97M(2)": 9.3}, "spread_across_methods_in_powers_of_ten": 0.4, "in_ωB97M-V": {"set_by": "the products' parting", "ΔH_kJ_per_mol": 128, "log10_of_the_prefactor_of_exp(−ΔH/RT)_per_s": 18.9}}}, "species": [{"species": "[Mg(Me-amd)2]2", "name": "bis(N,N'-dimethylacetamidinato)magnesium dimer", "formula": "C16H36Mg2N8", "spin": "singlet", "starts_relaxed": {"by the learned potential": 80, "by DFT, until clearly higher": 3}, "in_PBE0-D3(BJ)": {"bonds_to_the_centre": [{"ligand": "Me-amd", "count": 2, "binds": "bridging", "distances_Å": {"Mg–N": [2.107, 2.153, 2.19]}, "sum_of_those_bonds'_orders": 0.39, "ligand's_intrinsic_charge_e": -0.78}, {"ligand": "Me-amd", "count": 2, "binds": "by 2 of its 2 possible donor atoms", "distances_Å": {"Mg–N": [2.079, 2.091]}, "sum_of_those_bonds'_orders": 0.35, "ligand's_intrinsic_charge_e": -0.79}], "angles_degrees": {"N–Mg–N": [63, 65, 93, 102, 105, 109, 113, 148, 162]}, "distance_between_the_centres_Å": 2.982, "bond_order_between_the_centres": 0.0, "centre's_charge_e": {"intrinsic": 1.57, "Bader": 1.73}, "dipole_moment_D": 0.01, "highest_filled_level_eV": -5.11, "orbital_gap_eV": 4.79, "zero_point_energy_kJ_per_mol": 1382.1, "entropy_at_298_K_J_per_mol_K": 909, "strongest_harmonic_infrared_bands_[cm⁻¹,km/mol]": [[1440, 314], [1596, 517], [1646, 1072], [2964, 497], [2998, 432]], "atoms_Å": "Mg 0.000 0.000 0.000; C 2.023 -1.037 -2.555; N 1.011 -1.195 -1.532; C 1.157 -2.177 -0.615; C 2.025 -3.364 -0.892; N 0.478 -1.994 0.484; C 0.386 -3.005 1.502; H 1.726 -0.222 -3.216; H 2.152 -1.927 -3.181; H 3.002 -0.771 -2.137; H 1.722 -3.819 -1.837; H 3.065 -3.051 -1.003; H 1.967 -4.109 -0.103; H -0.096 -3.921 1.143; H -0.218 -2.621 2.325; H 1.361 -3.281 1.921; C 1.168 2.997 -1.010; N 0.622 1.977 -0.166; C 0.164 2.236 1.049; C 0.186 3.600 1.675; N -0.335 1.189 1.688; C -0.867 1.323 3.010; H 0.453 3.796 -1.252; H 1.465 2.544 -1.958; H 2.063 3.478 -0.594; H 0.755 3.573 2.607; H 0.625 4.349 1.021; H -0.828 3.911 1.935; H -0.124 1.663 3.747; H -1.229 0.352 3.351; H -1.717 2.019 3.072; Mg -0.917 -1.399 -2.469; C -2.940 -0.361 0.084; N -1.928 -0.203 -0.938; C -2.073 0.778 -1.856; C -2.942 1.965 -1.580; N -1.395 0.594 -2.955; C -1.304 1.604 -3.974; H -2.642 -1.176 0.745; H -3.069 0.529 0.710; H -3.919 -0.628 -0.334; H -2.639 2.421 -0.636; H -3.982 1.652 -1.469; H -2.884 2.710 -2.369; H -0.821 2.521 -3.616; H -0.701 1.219 -4.797; H -2.279 1.880 -4.393; C -2.086 -4.397 -1.461; N -1.538 -3.377 -2.303; C -1.081 -3.635 -3.518; C -1.107 -4.997 -4.148; N -0.581 -2.587 -4.157; C -0.051 -2.720 -5.480; H -1.372 -5.199 -1.221; H -2.383 -3.947 -0.513; H -2.982 -4.877 -1.879; H -1.676 -4.967 -5.080; H -1.547 -5.747 -3.495; H -0.094 -5.310 -4.408; H -0.794 -3.057 -6.216; H 0.313 -1.749 -5.819; H 0.798 -3.417 -5.544"}}, {"species": "Mg(Me-amd)2", "name": "bis(N,N'-dimethylacetamidinato)magnesium", "formula": "C8H18MgN4", "spin": "singlet", "starts_relaxed": {"by the learned potential": 32, "by DFT, until clearly higher": 1}, "in_PBE0-D3(BJ)": {"bonds_to_the_centre": [{"ligand": "Me-amd", "count": 2, "binds": "by 2 of its 2 possible donor atoms", "distances_Å": {"Mg–N": [2.049, 2.053]}, "sum_of_those_bonds'_orders": 0.37, "ligand's_intrinsic_charge_e": -0.78}], "angles_degrees": {"N–Mg–N": [66, 134, 135]}, "centre's_charge_e": {"intrinsic": 1.57, "Bader": 1.72}, "dipole_moment_D": 0.01, "highest_filled_level_eV": -5.37, "orbital_gap_eV": 5.1, "zero_point_energy_kJ_per_mol": 689.4, "entropy_at_298_K_J_per_mol_K": 549, "strongest_harmonic_infrared_bands_[cm⁻¹,km/mol]": [[506, 133], [1275, 159], [1434, 348], [1591, 1119], [2979, 435]], "atoms_Å": "Mg 0.000 0.000 0.000; C 2.679 -2.031 -0.061; N 1.839 -0.881 -0.237; C 2.286 0.235 -0.795; C 3.689 0.412 -1.294; N 1.392 1.212 -0.889; C 1.742 2.473 -1.473; H 3.544 -1.840 0.587; H 3.059 -2.438 -1.007; H 2.098 -2.823 0.412; H 4.157 1.264 -0.797; H 4.302 -0.470 -1.128; H 3.678 0.636 -2.362; H 0.870 3.127 -1.463; H 2.068 2.390 -2.519; H 2.540 2.996 -0.928; C -1.509 0.577 2.948; N -1.295 0.206 1.579; C -2.280 -0.239 0.811; C -3.694 -0.399 1.282; N -1.928 -0.543 -0.432; C -2.895 -1.035 -1.369; H -1.863 -0.254 3.572; H -0.563 0.911 3.375; H -2.221 1.404 3.067; H -3.818 -0.121 2.325; H -4.015 -1.435 1.154; H -4.360 0.216 0.673; H -3.354 -1.984 -1.059; H -2.406 -1.217 -2.326; H -3.714 -0.328 -1.557"}}], "notes_on_the_results": {"remarks": ["The dimer is bridged by 2 Me-amd."]}, "run_times": ["search over shapes, conformers and spins, with the learned potential OrbMol-v2, 2 runs (31 to 62 atoms): 227 to 2,938 s each on 4 vCPUs (AMD EPYC).", "PBE0-D3(BJ) relaxations and vibrations, in the DFT code (62 atoms): 1,110 s on 32 vCPUs (AMD EPYC).", "single points in four functionals, with PBE0's charges and bond orders, in the DFT code (62 atoms): 488 s on 32 vCPUs (Intel Xeon).", "PBE0-D3(BJ) relaxations and vibrations, in the DFT code (31 atoms): 288 s on 16 vCPUs (AMD EPYC).", "single points in four functionals, with PBE0's charges and bond orders, in the DFT code (31 atoms): 148 s on 16 vCPUs (AMD EPYC)."]}